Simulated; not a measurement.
{"material": "amorphous C₄₅Si₂₆H₂₂N₇ at 2.226 g/cm³", "family": "covalent amorphous films", "design": {"base": "C", "second": "Si", "second_percent": 26, "third": "N", "third_percent": 7, "fourth": "H", "fourth_percent": 22, "packing": 86}, "nominal_atomic_percent": {"C": 45.0, "H": 22.0, "N": 7.0, "Si": 26.0}, "method": "One cell of this glass, which learned potentials quenched from the melt and DFT then relaxed. One cell's values scatter about the glass's. Springs hindered gas molecules from forming while it was hot, and where there is Si they also hinder any O from bonding to C or H. The density is an input. So fast a quench leaves far more dangling bonds than a real film has, and the composition may really crystallise or unmix. VASP then calculated the cells in r²SCAN+rVV10 at one k-point, without spin. A cell counts as relaxed if no force is over 0.15 eV/Å. A learned potential proposes how the ions follow a strain or a field, and directions in which it slides are pinned. That can leave one cell's modulus a fifth too high. The moduli are Voigt's averages, an upper bound. Neighbours are counted within 0.4 Å of the sum of their covalent radii but not across four-membered rings, and their means are over the atoms other than hydrogen. The mean bond length averages each kind of bond's median, and leaves out bonds to hydrogen. The formation energy is from the elements' crystals and molecules, whose runs had their own cutoff and k-meshes, with no correction. The electrons' responses are plain r²SCAN's. The spectrum is of independent electrons on a finer mesh, with the empty bands raised by HSE06's shift. The index is at 633 nm, from ε∞ in a finite field, with that spectrum's dispersion. A defect's absorption can pull a cell's index below √ε∞.", "check_against_measurements": {"summary": "Against measurements on deposited films, at their measured densities, this method's mean error, and its root-mean-square error in a change, were: Young's modulus 15% high and 31% (9 cases, and 4 with no value); index 31% high and 76% (10 cases, and 7 with no value); dielectric constant κ 4% low and 23% (13 cases, and 1 with no value). Over amorphous materials of all sorts, they were 1% high and 2% for 50 bond lengths, and 1% high and 13% for 53 coordination numbers. The index did no better than predicting no change. No formation energy or thermal conductivity was compared.", "properties": {"Young's modulus": {"bar": "missed, with an error in a change of 31%, against a bar of 22% and 143% for predicting no change", "least_change_taken_as_resolved": "37%"}, "dielectric constant κ": {"bar": "missed, with an error in a change of 23%, against a bar of 15% and 40% for predicting no change", "least_change_taken_as_resolved": "27%"}, "mean bond length": {"bar": "missed, with an error in a change of 2.7% among films, against a bar of 2% and 22% for predicting no change", "least_change_taken_as_resolved": "4%"}, "mean coordination number": {"bar": "missed, with an error in a change of 13% (15% among films), against a bar of 10% and 69% for predicting no change", "least_change_taken_as_resolved": "17%"}}, "failed": {"refractive index": "an error in a change of 76%, against a bar of 3.5% and 18% for predicting no change"}}, "atoms_in_the_cell": {"C": 53, "H": 26, "N": 8, "Si": 31}, "density_g_per_cm3": 2.226, "youngs_modulus_gpa": 162.486, "mean_coordination": 3.696, "mean_bond_length_angstrom": 1.785, "formation_energy_ev_per_atom": 0.063, "pressure_gpa": -2.427, "bulk_modulus_gpa": 103.63, "shear_modulus_gpa": 65.589, "hse06_gap_between_levels_at_gamma_ev": 0.444, "failures": ["It gave no response to a field. Its gap in r²SCAN is under 0.25 eV, which is too narrow for a finite field."], "structure_from_the_learned_potential": {"cubic_cell_side_angstrom": 10.707, "positions_angstrom": {"C": [[9.494, 9.365, 3.565], [4.455, 1.186, 8.529], [5.275, 8.239, 4.85], [1.041, 7.148, 3.967], [1.124, 3.079, 10.299], [1.498, 10.041, 3.072], [5.286, 0.597, 1.634], [3.34, 3.032, 7.51], [10.1, 7.201, 7.168], [3.289, 7.097, 9.523], [6.138, 4.747, 3.053], [2.786, 4.369, 7.33], [2.829, 4.323, 0.88], [9.825, 0.382, 8.981], [5.723, 3.276, 3.191], [0.236, 1.873, 2.548], [4.442, 0.923, 7.068], [2.244, 4.798, 6.118], [3.251, 2.932, 1.272], [3.626, 2.068, 6.518], [8.249, 3.711, 8.963], [9.867, 9.679, 8.474], [2.381, 2.812, 4.449], [9.79, 7.236, 8.559], [8.853, 10.651, 3.972], [6.558, 7.317, 10.17], [4.595, 0.278, 9.6], [6.71, 8.652, 2.288], [5.768, 0.575, 6.288], [7.739, 0.597, 3.488], [10.609, 4.724, 1.784], [0.371, 4.313, 4.608], [8.788, 6.364, 3.447], [6.911, 4.736, 7.097], [3.857, 2.484, 8.819], [3.678, 8.378, 1.955], [9.945, 8.523, 9.204], [1.777, 3.971, 4.994], [10.162, 8.335, 6.416], [1.448, 9.925, 4.577], [2.626, 0.295, 2.752], [9.228, 4.825, 8.683], [9.214, 6.077, 9.234], [2.923, 5.545, 1.57], [1.074, 7.595, 0.907], [5.279, 5.793, 3.127], [1.892, 4.434, 10.39], [6.913, 3.896, 8.313], [3.163, 1.92, 5.212], [9.643, 9.593, 7.016], [8.481, 3.468, 3.841], [3.285, 0.196, 10.426], [6.566, 1.858, 5.882]], "H": [[5.926, 4.864, 6.65], [4.799, 3.216, 3.793], [10.27, 1.938, 5.236], [7.572, 4.307, 6.332], [10.086, 10.47, 6.534], [6.374, 10.699, 6.991], [10.592, 4.565, 5.563], [8.446, 6.406, 4.492], [3.834, 0.004, 7.003], [9.912, 4.626, 7.861], [0.127, 0.809, 9.024], [6.13, 7.201, 7.145], [8.432, 4.095, 4.749], [3.36, 8.922, 6.771], [9.426, 0.453, 4.742], [8.736, 2.787, 8.608], [2.776, 7.922, 9.022], [0.57, 2.993, 9.361], [2.556, 10.282, 9.885], [8.556, 9.687, 6.824], [5.996, 2.714, 6.236], [10.308, 6.24, 6.71], [7.351, 5.727, 7.283], [7.49, 1.884, 6.47], [9.299, 0.976, 8.227], [6.279, 7.906, 5.148]], "N": [[7.899, 4.861, 0.899], [8.776, 7.803, 0.906], [5.181, 7.198, 7.499], [6.176, 2.63, 0.047], [7.49, 10.425, 10.642], [4.698, 5.058, 9.444], [10.171, 10.219, 0.849], [9.028, 2.193, 0.555]], "Si": [[5.235, 7.714, 2.986], [1.799, 8.22, 2.584], [9.068, 0.516, 10.671], [2.097, 2.075, 2.73], [7.869, 3.361, 0.054], [10.194, 2.79, 4.021], [8.459, 8.051, 2.7], [6.336, 10.399, 2.842], [5.434, 3.55, 9.293], [3.496, 5.53, 3.334], [3.007, 5.262, 9.042], [2.42, 6.445, 5.179], [10.301, 8.549, 0.303], [7.116, 2.244, 4.093], [2.966, 7.252, 0.627], [7.159, 8.688, 0.438], [3.046, 0.141, 4.589], [0.142, 8.633, 4.759], [3.715, 10.317, 1.478], [4.121, 7.764, 6.232], [10.597, 5.678, 3.376], [2.725, 2.039, 10.374], [10.589, 10.645, 2.458], [8.023, 6.356, 10.658], [5.084, 2.459, 1.631], [6.012, 0.625, 10.669], [5.223, 10.128, 4.84], [0.996, 5.692, 0.844], [7.944, 4.88, 2.68], [5.124, 6.785, 9.192], [10.559, 2.994, 1.115]]}}, "structure_relaxed_by_dft": {"cubic_cell_side_angstrom": 10.707, "positions_angstrom": {"C": [[9.438, 9.338, 3.555], [4.398, 1.204, 8.529], [5.255, 8.283, 4.872], [0.988, 7.176, 3.95], [1.094, 3.083, 10.295], [1.436, 10.01, 3.042], [5.254, 0.562, 1.609], [3.287, 3.043, 7.458], [10.095, 7.174, 7.168], [3.241, 7.102, 9.507], [6.08, 4.708, 3.093], [2.74, 4.414, 7.249], [2.823, 4.329, 0.883], [9.823, 0.38, 8.993], [5.745, 3.204, 3.185], [0.229, 1.864, 2.551], [4.437, 0.963, 7.069], [2.401, 4.917, 6.002], [3.251, 2.932, 1.242], [3.581, 2.084, 6.511], [8.332, 3.66, 8.949], [9.866, 9.675, 8.481], [2.503, 2.784, 4.348], [9.768, 7.211, 8.567], [8.833, 10.642, 3.961], [6.488, 7.306, 10.184], [4.561, 0.282, 9.592], [6.646, 8.624, 2.302], [5.743, 0.597, 6.273], [7.735, 0.593, 3.446], [10.568, 4.73, 1.787], [0.541, 4.329, 4.535], [8.75, 6.359, 3.464], [7.015, 4.79, 7.11], [3.808, 2.507, 8.798], [3.634, 8.334, 1.968], [9.922, 8.516, 9.21], [2.137, 4.183, 4.639], [10.172, 8.311, 6.421], [1.348, 9.972, 4.601], [2.596, 0.263, 2.732], [9.322, 4.769, 8.76], [9.204, 6.059, 9.242], [2.866, 5.532, 1.599], [1.025, 7.588, 0.898], [5.151, 5.69, 3.228], [1.868, 4.445, 10.388], [6.984, 4.024, 8.402], [3.106, 1.888, 5.175], [9.763, 9.612, 7.012], [8.523, 3.473, 3.865], [3.221, 0.2, 10.421], [6.566, 1.879, 5.898]], "H": [[6.037, 4.889, 6.631], [4.836, 3.063, 3.799], [10.302, 1.942, 5.26], [7.691, 4.275, 6.41], [10.371, 10.431, 6.572], [6.34, 10.678, 6.954], [0.221, 4.47, 5.583], [8.392, 6.409, 4.509], [3.834, 0.03, 7.051], [10.124, 4.556, 8.045], [0.136, 0.79, 9.077], [6.07, 7.021, 7.088], [8.459, 4.107, 4.77], [3.503, 9.08, 6.944], [9.422, 0.442, 4.731], [8.776, 2.747, 8.525], [2.729, 7.942, 9.024], [0.547, 3.003, 9.35], [2.529, 10.253, 9.868], [8.731, 9.871, 6.692], [5.984, 2.749, 6.215], [10.274, 6.205, 6.702], [7.445, 5.798, 7.221], [7.472, 1.909, 6.52], [9.336, 0.984, 8.218], [6.274, 7.962, 5.155]], "N": [[7.842, 4.841, 0.905], [8.722, 7.789, 0.902], [5.153, 7.172, 7.491], [6.17, 2.596, 0.029], [7.467, 10.414, 10.643], [4.628, 5.048, 9.429], [10.129, 10.21, 0.862], [8.996, 2.169, 0.59]], "Si": [[5.171, 7.663, 3.033], [1.746, 8.211, 2.571], [9.04, 0.512, 10.681], [2.105, 2.032, 2.669], [7.863, 3.344, 0.044], [10.268, 2.804, 4.042], [8.402, 8.026, 2.697], [6.313, 10.388, 2.833], [5.466, 3.593, 9.275], [3.315, 5.428, 3.454], [2.947, 5.271, 9.007], [2.409, 6.657, 5.205], [10.253, 8.54, 0.312], [7.154, 2.23, 4.107], [2.917, 7.242, 0.618], [7.114, 8.668, 0.445], [2.982, 0.111, 4.557], [0.087, 8.646, 4.736], [3.679, 10.28, 1.471], [4.11, 7.874, 6.299], [10.572, 5.682, 3.399], [2.696, 2.042, 10.354], [10.54, 10.665, 2.473], [7.948, 6.327, 10.635], [5.081, 2.432, 1.61], [5.992, 0.606, 10.644], [5.167, 10.16, 4.824], [0.956, 5.692, 0.836], [7.905, 4.87, 2.694], [5.079, 6.769, 9.185], [10.534, 3.001, 1.134]]}}, "run_times": ["melt and quenches on learned NEPs in LAMMPS, and an anneal on PET-MAD-S 1.6, 6 runs (116 to 118 atoms): 5,197 to 6,045 s each on 4 vCPUs (AMD EPYC).", "r²SCAN+rVV10 relaxation in VASP, 6 runs (116 to 118 atoms): 348 to 1,263 s each on 16 vCPUs (AMD EPYC, Intel Xeon).", "r²SCAN response to a field in VASP, with no result, 2 runs: 54 to 85 s each on 16 vCPUs (AMD EPYC, Intel Xeon).", "r²SCAN+rVV10 elastic constants in VASP, 6 runs (116 to 118 atoms): 622 to 1,415 s each on 16 vCPUs (AMD EPYC, Intel Xeon).", "HSE06 levels in VASP, 4 runs (116 to 118 atoms): 76 to 223 s each on 16 vCPUs (AMD EPYC, Intel Xeon).", "r²SCAN optical spectrum in VASP, 4 runs (116 to 118 atoms): 444 to 744 s each on 16 vCPUs (AMD EPYC, Intel Xeon).", "r²SCAN response to a field in VASP, 2 runs (117 to 118 atoms): 1,592 to 2,150 s each on 16 vCPUs (AMD EPYC, Intel Xeon).", "r²SCAN response to a field in VASP (again, by damped steps, as the Born charges had missed their sum rule) (117 atoms): 6,638 s on 16 vCPUs (AMD EPYC).", "r²SCAN+rVV10 force constants in VASP, 2 runs (117 to 118 atoms): 566 to 916 s each on 16 vCPUs (AMD EPYC, Intel Xeon)."]}